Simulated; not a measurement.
{"formula": "Y2InP", "space_group": "R-3m", "property": "orbital make-up of the electronic states", "method": {"name": "r²SCAN+rVV10, with Löwdin's projections of the states", "program": "our DFT code", "known_error": "In our tests on 61 crystals, our DFT code and VASP agreed within 0.05 eV on a centre and 1 point on a share nine times in ten, but another choice of orbitals often changes a share by 10 to 60% of itself, and typically moves a centre by 0.1 eV, or by 0.3 for an early metal's d and 0.7 for a metal's p."}, "notes": ["Our DFT code projects the states on free atoms' orbitals, made orthogonal by Löwdin's method, and our own script averages over energy, so counts and shares are approximate.", "A shell's centre is the mean energy of the middle 80% of its filled states, over all its element's atoms, and its marks are the means around their 10% and 90% points. Its count includes its share of the bonds, so a formally empty shell has one too.", "Energies are from the Fermi level, and states are counted down to −17 eV. A shell may have gaps between its marks, so its centre is a mean and needn't be a level. Weight in a distant band can pull a mark far out, and the centre too.", "Densities of states are of both spins, and are converged to about 5%, except beside narrow peaks and in dips. Those at the Fermi level are averaged over about 0.1 eV, so beside a steep edge they take in its tail.", "The rest of the states lies in shells that aren't named, such as most elements' outer s, or in no orbital, as between the atoms. Most metals' empty p shells aren't projected on, so their neighbours' counts and shares take in part of that weight.", "The d shell of Y is wide enough to take in part of the neighbours' states, so its weight in the filled states and at the Fermi level can be too high.", "These states are calculated without spin–orbit coupling, which would split In 5p."], "structure": {"cell": {"a": 3.904, "c": 23.641}, "sites": [["Y", "6c", 0, 0, 0.2347], ["In", "3a", 0, 0, 0], ["P", "3b", 0, 0, 0.5]], "relaxed_in": "r²SCAN+rVV10", "starting_structure": "a calculated one from the Alexandria database"}, "values": {"filled_shells": {"Y 4d": {"electrons_per_atom": 2.0, "centre_eV": null, "lower_mark_eV": null, "upper_mark_eV": -0.4}, "In 5s": {"electrons_per_atom": 1.3, "centre_eV": -5.14, "lower_mark_eV": -6.5, "upper_mark_eV": -3.0}, "In 5p": {"electrons_per_atom": 2.2, "centre_eV": -1.34, "lower_mark_eV": -4.5, "upper_mark_eV": -0.4}, "P 3p": {"electrons_per_atom": 3.9, "centre_eV": -2.89, "lower_mark_eV": -3.9, "upper_mark_eV": -1.9}}, "states_at_the_fermi_level_per_eV_per_atom": 0.43, "mean_states_per_eV_per_atom_in_ranges_from_the_fermi_level": {"−1.5 to 0 eV": 0.58, "−0.3 to 0 eV": 0.41, "0 to 0.3 eV": 0.43, "0 to 1.5 eV": 0.4}, "shares_at_the_fermi_level_percent": {"Y 4d": 59, "In 5p": 31, "P 3p": 4, "In 5s": 1, "the rest": 4}, "states_at_the_fermi_level_per_eV_per_atom_of_its_element": {"Y 4d": 0.5, "In 5s": 0.024, "In 5p": 0.53, "P 3p": 0.075}}, "ground_state": {"method": "r²SCAN+rVV10", "program": "our DFT code", "energy_above_hull_meV_per_atom": 76, "magnetic_order": "none"}, "notes_on_the_results": {"notes": ["Part of Y 4d lies far down, among the s bands, which pull its lower mark down to −7.1 eV, and can pull its centre too, which comes out at −2.31 eV, so neither is given as a value.", "Within 1.5 eV of the Fermi level the density of states, per eV and atom and averaged over about 0.1 eV, is highest (1.02) at −0.85 eV. It stays above half of that from −1.13 to −0.48 eV. Within 1.5 eV of the Fermi level it is lowest (0.26) at +0.95 eV."]}, "run_times": {"this_property": ["Our DFT code, r²SCAN+rVV10 single point with density of states (4 atoms, 11×11×11 k-mesh, 20×20×20 k-mesh for the density of states): 18 s on 16 vCPUs (AMD EPYC)."]}}